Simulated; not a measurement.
{"formula": "BaMgAu4Sn2", "space_group": "R-3m", "property": "plasma frequency and Fermi velocity", "method": {"name": "r²SCAN", "program": "The DFT code and BoltzTraP2 26.3.1", "known_error": "In our tests on 28 metals, its plasma frequencies missed the measured ones by 13% in the median and were mostly too high, most of all in the magnets Fe and FeSn, at 1.7 and 2.6 times the measured."}, "notes": ["BoltzTraP2 interpolated the bands from 132 irreducible k-points. The sums over the Fermi surface are at 300 K, without spin–orbit coupling. The plasma frequency is Drude's, unscreened. All electrons are taken to have one mean free path λ, which isn't calculated. Correlations that make electrons heavier are left out."], "structure": {"cell": {"a": 4.737, "c": 29.082}, "sites": [["Ba", "3a", 0, 0, 0], ["Mg", "3b", 0, 0, 0.5], ["Au", "6c", 0, 0, 0.1449], ["Au", "6c", 0, 0, 0.4046], ["Sn", "6c", 0, 0, 0.2425]], "relaxed_in": "r²SCAN", "starting_structure": "a calculated one from the Alexandria database"}, "values": {"plasma_frequency_eV": 4.2, "rms_fermi_velocity_1e5_m_per_s": 7.16, "resistivity_times_mean_free_path_1e-16_ohm_m2": 21.2, "lowest_plasma_frequency_eV": 2.58, "highest_plasma_frequency_eV": 4.81, "resistivity_times_mean_free_path_along_best_axis_1e-16_ohm_m2": 17.0, "resistivity_times_mean_free_path_along_worst_axis_1e-16_ohm_m2": 41.9}, "ground_state": {"method": "r²SCAN", "program": "dft", "energy_above_hull_meV_per_atom": 84, "magnetic_order": "none"}, "notes_on_the_results": {"notes": ["The plasma frequency is 4.81 eV in the ab plane and 2.58 along c, with a root mean square of 4.20. On their own k-mesh, these sums have 0.31 states per eV and atom at the Fermi level.", "The resistivity times λ is 17.0 × 10⁻¹⁶ Ω m² in the ab plane and 41.9 along c, with a harmonic mean of 21.2."]}, "run_times": {"this_property": ["r²SCAN single point with band energies (8 atoms, 338 k-points, bands at 50 k-points): 16 s on 4 vCPUs (AMD EPYC).", "r²SCAN single point with band energies, 2 runs (8 atoms, 338 k-points): 7 s (bands at 132 k-points) and 19 s (bands at 320 k-points) on 16 vCPUs (AMD EPYC).", "BoltzTraP2, band interpolation and Boltzmann transport, 2 runs (8 atoms, 6 bands): 6 s (50 irreducible k-points) and 6 s (132 irreducible k-points) on 4 vCPUs (AMD EPYC).", "Together these used 8.8 vCPU-minutes."]}}